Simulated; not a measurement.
{"formula": "LiPb2SbS4", "space_group": "Imma", "property": "orbital make-up of the electronic states", "method": {"name": "r²SCAN, with Löwdin's projections of the states", "program": "our DFT code", "known_error": "In our tests on 61 crystals, our DFT code and VASP agreed within 0.05 eV on a centre and 1 point on a share nine times in ten, but another choice of orbitals often changes a share by 10 to 60% of itself, and typically moves a centre by 0.1 eV, or by 0.3 for an early metal's d and 0.7 for a metal's p."}, "notes": ["Our DFT code projects the states on free atoms' orbitals, made orthogonal by Löwdin's method, and our own script averages over energy, so counts and shares are approximate.", "A shell's centre is the mean energy of the middle 80% of its filled states, over all its element's atoms, and its marks are the means around their 10% and 90% points. Its count includes its share of the bonds, so a formally empty shell has one too.", "Energies are from the Fermi level, and states are counted down to −17 eV. A shell may have gaps between its marks, so its centre is a mean and needn't be a level. Weight in a distant band can pull a mark far out, and the centre too.", "Densities of states are of both spins, and are converged to about 5%, except beside narrow peaks and in dips. Those at the Fermi level are averaged over about 0.1 eV, so beside a steep edge they take in its tail.", "The rest of the states lies in shells that aren't named, such as most elements' outer s, or in no orbital, as between the atoms. Most metals' empty p shells aren't projected on, so their neighbours' counts and shares take in part of that weight.", "These states are calculated without spin–orbit coupling, which would split Pb 6p and Sb 5p.", "The remaining notes are on the crystal's structure and ground state.", "The ground state's two gaps alone don't show whether spin–orbit coupling has inverted the bands."], "caution": "The crystal's structure or ground state is in some doubt; see the notes after the results.", "structure": {"cell": {"a": 8.072, "b": 8.182, "c": 11.323}, "sites": [["Li", "4a", 0, 0, 0], ["Pb", "4b", 0, 0, 0.5], ["Pb", "4c", 0.25, 0.25, 0.25], ["Sb", "4d", 0.25, 0.25, 0.75], ["S", "8h", 0, 0.0153, 0.7617], ["S", "8i", 0.2359, 0.25, 0.9915]], "relaxed_in": "r²SCAN", "starting_structure": "a calculated one from the Alexandria database"}, "values": {"filled_shells": {"Pb 6s": {"electrons_per_atom": 1.9, "centre_eV": -7.63, "lower_mark_eV": -10.3, "upper_mark_eV": -1.8}, "Pb 6p": {"electrons_per_atom": 1.5, "centre_eV": null, "lower_mark_eV": null, "upper_mark_eV": -1.9}, "Sb 5s": {"electrons_per_atom": 1.9, "centre_eV": -8.79, "lower_mark_eV": -13.5, "upper_mark_eV": -1.4}, "Sb 5p": {"electrons_per_atom": 2.3, "centre_eV": null, "lower_mark_eV": null, "upper_mark_eV": -2.7}, "S 3p": {"electrons_per_atom": 4.7, "centre_eV": -3.06, "lower_mark_eV": -6.1, "upper_mark_eV": -1.3}}, "states_at_the_fermi_level_per_eV_per_atom": 0.003, "mean_states_per_eV_per_atom_in_ranges_from_the_fermi_level": {"−1.5 to 0 eV": 0.28, "−0.3 to 0 eV": 0.004, "0 to 0.3 eV": 0.012, "0 to 1.5 eV": 0.19}, "shares_at_the_fermi_level_percent": {"Sb 5p": 28, "Pb 6p": 28, "S 3p": 21, "Sb 5s": 4, "Pb 6s": 3, "the rest": 16}, "states_at_the_fermi_level_per_eV_per_atom_of_its_element": {"Pb 6s": 0.0, "Pb 6p": 0.003, "Sb 5s": 0.001, "Sb 5p": 0.006, "S 3p": 0.001}}, "ground_state": {"method": "r²SCAN", "program": "our DFT code", "energy_above_hull_meV_per_atom": 59, "magnetic_order": "none"}, "notes_on_the_results": {"notes": ["Part of Pb 6p lies far down, among the s bands, which pull its lower mark down to −13.3 eV, and can pull its centre too, which comes out at −4.97 eV, so neither is given as a value.", "Part of Sb 5p lies far down, among the s bands, which pull its lower mark down to −12.8 eV, and can pull its centre too, which comes out at −5.34 eV, so neither is given as a value.", "Within 1.5 eV of the Fermi level the density of states, per eV and atom and averaged over about 0.1 eV, is highest (0.53) at −1.00 eV. Within 1.5 eV of the Fermi level it is lowest (0.001) at −0.05 eV.", "The remaining notes are on the crystal's structure and ground state.", "The ground state's bands, in r²SCAN, touch or overlap only slightly, and that functional can close a real gap."]}, "run_times": {"this_property": ["Our DFT code, r²SCAN single point with density of states (16 atoms, 6×6×6 k-mesh, 12×12×12 k-mesh for the density of states): 1.7 min on 16 vCPUs (Intel Xeon)."]}}